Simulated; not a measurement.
{"formula": "La4PtIn12", "space_group": "Im-3m", "property": "Bader charges", "method": {"name": "r²SCAN, with Bader's analysis of the density", "program": "our DFT code", "known_error": "In our tests on over 100 crystals, our DFT code's and VASP's mean charges of an element differed by 0.01 e in the median, and by about 0.3 e at most, in perchlorates, where our DFT code's match a calculation with all the electrons."}, "notes": ["Sites are numbered by element in the order of the structure's list, and are given only where an element's atoms differ by 0.05 e or more.", "A Bader charge is not an oxidation state: in a salt it's usually smaller, and in an alloy it also counts how the atoms share the space.", "Our own script averages the atoms' charges, and gives any maximum of the density on a bond between two like atoms of a non-metal or metalloid to those atoms.", "Electrons between the atoms, as in an electride, count as an atom's unless the density has a maximum there.", "The values leave out spin–orbit coupling."], "values": {"mean_charges_e": {"La": 1.28, "Pt": -1.22, "In": -0.33}, "charges_of_unlike_sites_e": {"In1": -0.42, "In2": -0.23}, "mean_basin_volumes_Å3": {"La": 24.3, "Pt": 26.5, "In": 26.5}}, "structure": {"cell": {"a": 9.592}, "sites": [["La", "8c", 0.25, 0.25, 0.25], ["Pt", "2a", 0, 0, 0], ["In", "12d", 0.25, 0, 0.5], ["In", "12e", 0.2852, 0, 0]], "relaxed_in": "r²SCAN", "starting_structure": "a calculated one from the Alexandria database"}, "ground_state": {"method": "r²SCAN", "program": "our DFT code", "energy_above_hull_meV_per_atom": 3, "magnetic_order": "none"}, "run_times": {"this_property": ["Our DFT code, r²SCAN single point with Bader charges (17 atoms, 6×6×6 k-mesh): 42 s on 4 vCPUs (AMD EPYC)."]}}